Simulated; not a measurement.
{"formula": "TlAgCaF6", "space_group": "P4_2nm", "property": "effective masses", "method": {"name": "r²SCAN without spin–orbit coupling or phonons, as the bare bands' conductivity masses, averaged over each edge's carriers at 300 K", "program": "The DFT code and BoltzTraP2 26.3.1"}, "notes": ["A carrier's mass is the harmonic mean over directions.", "The distance to the next band is the least at one k-point, among the states within 0.1 eV of the edge.", "Spin–orbit coupling on its heavy atoms can change the masses markedly.", "Spin–orbit coupling splits a degenerate valence top, and can make the holes' density-of-states mass lighter.", "Values are capped at 50 mₑ. A heavier mass is only rough, and the interpolation's noise can make it far too light.", "The remaining notes are on the crystal's structure and ground state.", "r²SCAN puts Cu's and Ag's filled d levels too high, so such a compound's gap is typically 1 to 2 eV too narrow, and can close."], "caution": "Some of these results are doubtful; see the notes after them.", "values": {"electron_mass_mₑ": 0.67, "electron_masses_by_direction_mₑ": {"in the ab plane": 0.68, "along c": 0.65}, "electron_density_of_states_mass_mₑ": 0.66, "effective_density_of_conduction_states_at_300_K_per_cm3": 1.3e+19, "conduction_bottom_at": "Γ", "distance_to_the_next_conduction_band_eV": 0.74, "hole_mass_mₑ": 4.9, "hole_masses_by_direction_mₑ": {"in the ab plane": 3.2, "along c": "over 50"}, "hole_density_of_states_mass_mₑ": 20, "effective_density_of_valence_states_at_300_K_per_cm3": 2.3e+21, "valence_top_at": "R", "distance_to_the_next_valence_band_eV": 0.0}, "structure": {"cell": {"a": 5.243, "c": 10.767}, "sites": [["Tl", "2a", 0, 0, 0], ["Ag", "2a", 0, 0, 0.3338], ["Ca", "2a", 0, 0, 0.6662], ["F", "4c", 0.181, 0.181, 0.839], ["F", "4c", 0.1987, 0.1987, 0.1491], ["F", "4c", 0.2081, 0.2081, 0.5129]], "relaxed_in": "r²SCAN", "starting_structure": "a calculated one from the Alexandria database"}, "ground_state": {"method": "r²SCAN", "program": "dft", "energy_above_hull_meV_per_atom": 49, "magnetic_order": "none"}, "notes_on_the_results": {"notes": ["Holes, whose edge lies at R: 3.25 mₑ in the ab plane and 450 along c, with a harmonic mean of 4.86. Their density-of-states mass, with all bands and valleys, is 20.0 mₑ. Two bands meet at the edge, to within 5 meV.", "HSE06 puts the valence top at X, so the holes' masses may differ from these.", "The gap of these bands, 1.24 eV, is well under HSE06's with spin–orbit coupling, 2.60, so their edges may be other states than the real ones, or have other shapes."], "on_the_method": {"known_error": "We have no test on bands as narrow as its holes', whose masses depend strongly on the functional, and whose real carriers often hop as small polarons."}}, "run_times": {"this_property": ["r²SCAN single point with band energies, 2 runs (18 atoms, 36 k-points): 16 s (bands at 1 k-point) and 29 s (bands at 30 k-points) on 4 vCPUs (Intel Xeon).", "r²SCAN single point with band energies, 4 runs (18 atoms, 36 k-points): from 19 s (bands at 249 k-points) to 83 s (bands at 320 k-points) on 16 vCPUs (Intel Xeon), summing to 2.6 min.", "BoltzTraP2, band interpolation and Boltzmann transport (18 atoms, 6 bands, 409 irreducible k-points): 3 s on 4 vCPUs (Intel Xeon).", "Together these used 45 vCPU-minutes."]}}